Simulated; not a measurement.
{"formula": "C11H9F2N3O2", "space_group": "P2_1", "property": "relaxed structure and formation energy", "method": {"name": "r²SCAN+rVV10", "program": "dft", "known_error": "On molecular and organic crystals with hydrogen in our tests, none with a Hubbard U, it put 14 formation energies 0.1 eV per atom below their measured enthalpies, and made volumes 5% too small, on average. Its competing phases and elements may have used any of our builds. Put on one zero, their energies agreed within 0.13 meV per atom in nine of ten, but about one magnetic run in fifty ended in another state."}, "notes": ["The hull is built from a list of measured and predicted phases of these elements, in the same method. Most of those were relaxed by a learned potential and then loosely by DFT, which in a few left the potential's cell as it was.", "The formation energy leaves out zero-point energy, which matters with so much hydrogen.", "The cohesive energy is relative to free atoms, and not to free molecules.", "An organic compound can lie far above the hull and still keep, since its bonds change only over high barriers.", "The groups are judged by their atoms' distances, and leave out bonds to metals.", "A label such as C1 counts that element's sites, in the structure's order.", "The formation energy is relative to graphite, H₂ molecules, O₂ molecules, N₂ molecules and F₂ molecules.", "Our list of phases has no other structure of this formula, so none was compared.", "In a crystal of molecules, the gap in r²SCAN+rVV10 was typically 35 to 45% narrower than by G₀W₀ in our tests."], "values": {"formation_energy_eV_per_atom": -0.271, "energy_above_hull_meV_per_atom": 339, "cohesive_energy_eV_per_atom": 5.0, "band_gap_eV": 4.2, "gap_is_direct": true, "least_direct_gap_eV": 4.2, "density_g_per_cm3": 1.62, "volume_Å3_per_atom": 9.59, "magnetic_order": "none", "covalent_groups_of_non_metals_per_formula_unit": {"C11H9F2N3O2": 1}, "dimensions_of_bonding": 0, "is_polar": true, "nearest_neighbours_Å": {"C–H": 1.08, "C–O": 1.22, "N–N": 1.3, "C–N": 1.34, "C–F": 1.35, "C–C": 1.38}, "neighbours": {"C1, C2 and C3": "1 H at 1.08 Å and 2 C at 1.38 to 1.39 Å (C–C–C 118 to 121°)", "C4": "3 H at 1.09 Å and 1 O at 1.44 Å", "C5 and C6": "1 F at 1.35 Å and 2 C at 1.38 to 1.39 Å", "C7": "3 C (2 at 1.39 and 1 at 1.50 Å)", "C8": "2 O at 1.22 and 1.34 Å and 1 C at 1.46 Å", "C9": "1 N at 1.36 Å and 2 C at 1.38 and 1.46 Å", "C10": "1 H at 1.08 Å, 1 N at 1.34 Å and 1 C at 1.38 Å (N–C–C 104°)", "C11": "2 H at 1.09 Å (109° apart), 1 N at 1.46 Å and 1 C at 1.50 Å (N–C–C 112°)", "H1, H2, H3, H4, H5, H6, H7, H8 and H9": "1 C at 1.08 to 1.09 Å", "O1": "2 C at 1.34 and 1.44 Å (115° apart)", "O2": "1 C at 1.22 Å", "N1": "1 N at 1.30 Å and 1 C at 1.36 Å (N–N–C 109°)", "N2": "2 N at 1.30 and 1.35 Å (108° apart)", "N3": "2 C at 1.34 and 1.46 Å and 1 N at 1.35 Å", "F1 and F2": "1 C at 1.35 Å"}, "lowest_mixture_of_other_formulas": [{"formula": "C", "share_of_atoms": 0.352}, {"formula": "NH4F", "space_group": "P-43m", "share_of_atoms": 0.222, "formation_energy_eV_per_atom": -0.962, "structure_is_from": "our own calculations"}, {"formula": "C3H3O3N3", "space_group": "C2/c", "share_of_atoms": 0.185, "formation_energy_eV_per_atom": -0.711, "structure_is_from": "the Materials Project"}, {"formula": "NH4HF2", "space_group": "Pmna", "share_of_atoms": 0.148, "formation_energy_eV_per_atom": -1.183, "structure_is_from": "the Materials Project"}, {"formula": "NH4HCO3", "space_group": "Pccn", "share_of_atoms": 0.093, "formation_energy_eV_per_atom": -0.965, "structure_is_from": "the Materials Project"}], "energy_above_that_mixture_meV_per_atom": 339}, "structure": {"cell": {"a": 8.331, "b": 5.188, "c": 11.984, "beta": 91.9}, "sites": [["C", "2a", 0.0249, -0.0023, 0.1136], ["C", "2a", 0.0357, 0.6965, 0.8222], ["C", "2a", 0.064, 0.3868, 0.2231], ["C", "2a", 0.1718, 0.8675, 0.4507], ["C", "2a", 0.188, 0.9956, 0.0963], ["C", "2a", 0.2259, 0.3739, 0.2025], ["C", "2a", 0.2938, 0.1811, 0.1389], ["C", "2a", 0.3008, 0.1922, 0.5566], ["C", "2a", 0.342, 0.2867, 0.6688], ["C", "2a", 0.4343, 0.5, 0.6961], ["C", "2a", 0.4692, 0.1732, 0.1168], ["H", "2a", 0.0159, 0.5424, 0.2717], ["H", "2a", 0.0518, 0.3496, 0.9228], ["H", "2a", 0.0867, 0.7141, 0.4667], ["H", "2a", 0.1201, 1.0096, 0.3928], ["H", "2a", 0.1629, 0.7089, 0.8079], ["H", "2a", 0.2808, 0.7865, 0.4175], ["H", "2a", 0.4931, 0.6422, 0.646], ["H", "2a", 0.4896, 0.105, 0.0327], ["H", "2a", 0.477, 0.8633, 0.873], ["O", "2a", 0.2074, 0.9829, 0.5582], ["O", "2a", 0.3474, 0.2935, 0.4721], ["N", "2a", 0.3009, 0.1667, 0.7647], ["N", "2a", 0.3629, 0.2933, 0.849], ["N", "2a", 0.4442, 0.4962, 0.8078], ["F", "2a", 0.2507, 0.8055, 0.0346], ["F", "2a", 0.3245, 0.5583, 0.2448]], "relaxed_in": "r²SCAN+rVV10", "before_relaxation": {"source": "a measured one from the Crystallography Open Database", "space_group": "P2_1", "cell": {"a": 8.457, "b": 5.414, "c": 12.125, "beta": 92.28}, "sites": [["C", "2a", 0.0301, 0, 0.1169], ["C", "2a", 0.0299, 0.6861, 0.8204], ["C", "2a", 0.0666, 0.3675, 0.2246], ["C", "2a", 0.1788, 0.8575, 0.4633], ["C", "2a", 0.1903, 0.9994, 0.1005], ["C", "2a", 0.2257, 0.3559, 0.2058], ["C", "2a", 0.2934, 0.1753, 0.1432], ["C", "2a", 0.3059, 0.1772, 0.5631], ["C", "2a", 0.3472, 0.2779, 0.6731], ["C", "2a", 0.4362, 0.4819, 0.6963], ["C", "2a", 0.4678, 0.1681, 0.122], ["H", "2a", 0.0255, 0.4944, 0.2664], ["H", "2a", 0.0354, 0.378, 0.9137], ["H", "2a", 0.1137, 0.7155, 0.4753], ["H", "2a", 0.1229, 0.9708, 0.4149], ["H", "2a", 0.1377, 0.6896, 0.808], ["H", "2a", 0.2749, 0.8067, 0.4304], ["H", "2a", 0.4792, 0.5915, 0.6466], ["H", "2a", 0.4821, 0.1245, 0.0454], ["H", "2a", 0.4873, 0.8311, 0.8655], ["O", "2a", 0.216, 0.9768, 0.5672], ["O", "2a", 0.3504, 0.2679, 0.4797], ["N", "2a", 0.3078, 0.17, 0.7697], ["N", "2a", 0.3697, 0.2998, 0.8506], ["N", "2a", 0.4481, 0.49, 0.8067], ["F", "2a", 0.2519, 0.8176, 0.0389], ["F", "2a", 0.3215, 0.5336, 0.2501]]}}, "measured": ["Measured at 298 K: a = 8.457 Å, b = 5.414 Å, c = 12.125 Å and β = 92.28° (Dong and Cheng, Acta Crystallographica E, 2011; COD 2229579). The relaxed volume is 6.7% smaller. In the measured cell, the relaxed fractional coordinates put every atom but H within 0.17 Å of its measured place, and every H within 0.32 Å. A measured place of H is often rough, above all where it was found with X-rays, which hardly see H and put it too near the atom that it is bonded to."], "notes_on_the_results": {"notes": ["DFT reaches this structure both by itself and after a learned potential has taken the relaxation's first steps. No distortion of lower symmetry was looked for, except any that an order of spins or orbitals brings, so the crystal may be unstable against one.", "Its volume ends 7% smaller than in the measured structure from which it began. The calculation leaves out thermal and zero-point expansion.", "The strongest bonds, judged by their lengths, form separate C₁₁H₉O₂N₃F₂ groups, and the shortest contact between those is H–O at 2.12 Å. Between atoms other than H it is F–F at 2.88 Å.", "The NH₄F in the mixture lies 11 meV per atom below a measured form, which is in space group P6_3mc (COD 2107259).", "No moments survive from a start with parallel spins.", "The band gap is direct, at a point near k = (0.31, 0.42, 0.44). The valence bands are as high at the zone-boundary point k = (0, 0.5, 0.5), to within 0.01 eV. The conduction bands are as low at the zone-boundary point k = (0.5, 0, −0.5), to within 0.01 eV. Here k is in the reciprocal axes of the conventional cell."]}, "run_times": {"relaxation_and_ground_state": ["The learned potential PET-MAD, first guess at the structure, which DFT may not use (54 atoms): 60 s on 4 vCPUs (AMD EPYC).", "r²SCAN+rVV10 single point, 2 runs (54 atoms, 18 k-points, spin-polarised): 14 to 15 s each on 16 vCPUs (AMD EPYC).", "r²SCAN+rVV10 relaxation, 3 runs (54 atoms): from 23 s (80 k-points, 2 steps) to 36 s (18 k-points, 15 steps) on 16 vCPUs (AMD EPYC), summing to 88 s.", "r²SCAN+rVV10 single point with band energies, 2 runs (54 atoms, 24 k-points): 25 s (bands at 40 k-points) and 28 s (bands at 58 k-points) on 16 vCPUs (AMD EPYC).", "Together these used 49 vCPU-minutes."]}}